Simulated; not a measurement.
{"formula": "Sr2Sb2O7", "space_group": "Imma", "property": "surface energy and band edges", "of": {"face": "(1 0 1)", "terminations": ["half a plane of O, with 2 O at 0.45 Å and SrSb3 at 1.17 Å beneath it as cut", "half a plane of O, with 2 O at 0.29 Å and O at 0.69 Å beneath it as cut"]}, "method": {"name": "r²SCAN on a slab", "program": "dft"}, "notes": ["The cut leaves half of one plane on each side, and a face that ends in a whole plane can have very different values.", "The cut breaks 16.1 Sr–O (2.37 to 2.84 Å) and 7.2 Sb–O (1.93 to 2.03 Å) bonds per nm², for the two new faces together.", "The slab's two sides differ, so its energy and stress are their means, and any pair of numbers is in the order of the terminations.", "The slab is bare and stoichiometric. A learned potential (PET-OMat) chose its cut.", "The values leave out spin–orbit coupling.", "The remaining notes are on the crystal's structure and ground state.", "The gap in r²SCAN is typically 20 to 30% too narrow, by our tests."], "caution": "Some of these results are doubtful; see the notes after them.", "values": {"mean_surface_energy_J_per_m2": null, "ionisation_energy_eV": null, "electron_affinity_eV": null}, "structure": {"cell": {"a": 7.483, "b": 10.4, "c": 7.713}, "sites": [["Sr", "4a", 0, 0, 0], ["Sr", "4c", 0.25, 0.25, 0.25], ["Sb", "4b", 0, 0, 0.5], ["Sb", "4d", 0.25, 0.25, 0.75], ["O", "4e", 0, 0.25, 0.8467], ["O", "8h", 0, 0.0913, 0.2819], ["O", "16j", 0.203, 0.1188, 0.5695]], "relaxed_in": "r²SCAN", "starting_structure": "a calculated one from the Materials Project", "slab": {"atoms": 66, "thickness_A": 16.1, "surface_cell": {"a": 7.48, "b": 7.48, "gamma": 91.9}}}, "ground_state": {"method": "r²SCAN", "program": "dft", "energy_above_hull_meV_per_atom": 0, "magnetic_order": "none"}, "notes_on_the_results": {"notes": ["As cut, the slab has an electric field inside, from a polar cut or from charge that passes between its sides, and it wasn't relaxed. Another termination of this face needn't have one. Such a field tilts a slab's levels, and makes its energy depend on its thickness. So its figures are unreliable, and none is given as a value."], "on_the_method": {"known_error": "None applies, since it gives no value."}}, "run_times": {"this_property": ["The learned potential PET-OMat, first guess at the structure, which DFT may not use (22 atoms): 12 s on 4 vCPUs (Intel Xeon).", "The learned potential PET-OMat, screening and relaxations of candidate slabs, 5 runs (at most 128 atoms): from 87 s (1 face) to 7.5 min (13 faces) on 16 vCPUs, summing to 15 min.", "r²SCAN single point, 28 runs: from 15 s (44 atoms, 24 k-points) to 15 min (132 atoms, 40 k-points, cell with vacuum) on 16 vCPUs (AMD EPYC), summing to 67 min.", "r²SCAN single point, 5 runs (22 atoms): from 14 s (36 k-points) to 28 s (108 k-points) on 4 vCPUs (AMD EPYC), summing to 95 s.", "r²SCAN relaxation in a fixed cell, 4 runs (cell with vacuum): from 54 s (66 atoms, 6 k-points, 6 steps) to 3.2 min (132 atoms, 6 k-points, 6 steps) on 16 vCPUs (AMD EPYC), summing to 8.6 min.", "r²SCAN single point with band energies, 2 runs (cell with vacuum): 3.9 min (110 atoms, 12 k-points, bands at 14 k-points) and 6.4 min (132 atoms, 6 k-points, bands at 17 k-points) on 16 vCPUs (AMD EPYC).", "r²SCAN single point with band energies (22 atoms, 3×3×3 k-mesh, bands at 1 k-point): 10 s on 4 vCPUs (AMD EPYC).", "HSE06 single point with band energies (22 atoms, 3×3×3 k-mesh, bands at 2 k-points): 26 s on 16 vCPUs (AMD EPYC).", "HSE06 single point, 2 runs (cell with vacuum): 29 min (88 atoms, 2 k-points) and 2.0 h (66 atoms, 6 k-points) on 16 vCPUs (AMD EPYC).", "Together these used 67 vCPU-hours.", "These runs were for 8 cuts of its faces together."]}}